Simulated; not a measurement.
{"formula": "Pd7Ga2Sn", "space_group": "I4/mmm", "property": "optical response and colour of a metal", "method": {"name": "r²SCAN", "program": "dft", "known_error": "In our tests on 21 metals, its reflectance near 633 nm missed the measured one by 4 percentage points in the median, but by 19 to 28 in copper, TiN and AuAl₂, and in an earlier test by 38 in VN."}, "notes": ["The spectrum is that of independent particles, without local fields or spin–orbit coupling. The free electrons' damping isn't calculated, but taken as 0.1 eV. The transitions between bands are smeared by 0.1 eV, and their lifetimes, which would smooth peaks and dips, are left out.", "A reflectance is a flat surface's at normal incidence, and the colour is that of its mirror reflection in daylight. They and ε are means over polarisations. The film is free-standing and has that mean ε, and the sunlight is AM1.5G. The sphere is far smaller than the wavelength, and a value for a range is a mean over photon energy.", "The lowest plasmon is taken as the first energy at which ε₁ rises through zero with an ε₂ under 2, or under 5 if that zero is sharp."], "values": {"unscreened_plasma_energy_of_free_electrons_eV": 4.24, "least_unscreened_plasma_energy_over_polarisations_eV": 3.96, "polarisation_of_plasmon_and_onset": "none, as they are those of the mean ε", "lowest_plasmon_eV": null, "interband_onset_eV": null, "reflectance_percent": {"450 nm": 56, "550 nm": 58, "633 nm": 59, "650 nm": 60}, "permittivity_at_633_nm": {"ε1": -5.5, "ε2": 18}, "interband_ε2": {"0.5 eV": 103, "0.75 eV": 50, "1 eV": 50, "1.25 eV": 37, "1.5 eV": 27, "2 eV": 17, "3 eV": 11, "5 eV": 5.2}, "plasmonic_quality_−ε1/ε2_at_633_nm": 0.31, "colour_CIELAB": {"L*": 81, "a*": -1, "b*": 2, "C*": 2}, "sunlight_absorbed_by_an_opaque_piece_percent": 36, "daylight_through_a_10_nm_film_percent": 25, "width_of_hyperbolic_range_eV": 0.0, "absorption_of_a_small_sphere_in_water_um2_per_um3": {"400 to 700 nm": 18, "700 to 1350 nm": 4.4}, "mean_interband_ε2_from_800_to_2500_nm": 50}, "structure": {"cell": {"a": 4.065, "c": 19.564}, "sites": [["Pd", "2a", 0, 0, 0], ["Pd", "4d", 0, 0.5, 0.25], ["Pd", "8g", 0, 0.5, 0.0994], ["Ga", "4e", 0, 0, 0.1747], ["Sn", "2b", 0, 0, 0.5]], "relaxed_in": "r²SCAN", "starting_structure": "a calculated one from the Alexandria database"}, "ground_state": {"method": "r²SCAN", "program": "dft", "energy_above_hull_meV_per_atom": 58, "magnetic_order": "none"}, "notes_on_the_results": {"notes": ["The free electrons' plasma energy is 4.24 eV (4.4 across c and 4.0 along c). The mean ε₁ first rises through zero at 7.02 eV, but with an ε₂ of 3.3 that is too damped to count as a plasmon. With such a loss a zero counts only if its width is under a fifth of its energy, and this one's width is more than that energy. The mean ε has no plasmon up to 24 eV.", "Up to 8 eV, the mean ε₂ of the transitions between bands has a local peak of 103 at 0.5 eV. It is already over 1 at 0.3 eV, the lowest energy that is looked at, so no onset is given.", "At 633 nm, depending on the polarisation, it reflects 58% across c and 60% along c, a contrast of 2 points.", "The absorption of a small sphere of it in water has no strong, clear peak between 0.5 and 5 eV, but rises to 82 μm² per μm³ by 5 eV. The sphere's plasmon needs ε₁ near −3.5 and a small ε₂.", "From 5.07 eV to 5.76 eV, ε₁ is negative for one polarisation and positive for another, and that is the widest of several such stretches. But to count as hyperbolic it has to be larger in size than ε₂ in both, and no such range is 0.05 eV wide. Within that stretch it comes nearest at 5.52 eV, where ε is −1.0 + 4.7i across c and 0.23 + 5.3i along c."]}, "run_times": {"this_property": ["r²SCAN single point with independent-particle optics (10 atoms, 512 k-points, 169 bands, k·p interpolation between the k-points): 3.4 min on 4 vCPUs (Intel Xeon)."]}}